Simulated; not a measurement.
{"formula": "NiIrSi", "space_group": "Pnma", "property": "plasma frequency and Fermi velocity", "method": {"name": "r²SCAN", "program": "The DFT code and BoltzTraP2 26.3.1", "known_error": "In our tests on 28 metals, its plasma frequencies missed the measured ones by 13% in the median and were mostly too high, most of all in the magnets Fe and FeSn, at 1.7 and 2.6 times the measured."}, "notes": ["BoltzTraP2 interpolated the bands from 1610 irreducible k-points. The sums over the Fermi surface are at 300 K, without spin–orbit coupling. The plasma frequency is Drude's, unscreened. All electrons are taken to have one mean free path λ, which isn't calculated. Correlations that make electrons heavier are left out."], "values": {"plasma_frequency_eV": 3.0, "rms_fermi_velocity_1e5_m_per_s": 2.51, "resistivity_times_mean_free_path_1e-16_ohm_m2": 15.2, "lowest_plasma_frequency_eV": 2.7, "highest_plasma_frequency_eV": 3.16, "resistivity_times_mean_free_path_along_best_axis_1e-16_ohm_m2": 12.4, "resistivity_times_mean_free_path_along_worst_axis_1e-16_ohm_m2": 19.8}, "structure": {"cell": {"a": 5.099, "b": 3.858, "c": 7.426}, "sites": [["Ni", "4c", 0.0317, 0.25, 0.2094], ["Ir", "4c", 0.1814, 0.25, 0.5651], ["Si", "4c", 0.2011, 0.25, 0.8898]], "relaxed_in": "r²SCAN", "starting_structure": "a calculated one from the Alexandria database"}, "ground_state": {"method": "r²SCAN", "program": "dft", "energy_above_hull_meV_per_atom": 44, "magnetic_order": "none"}, "notes_on_the_results": {"notes": ["The plasma frequency is 3.16 eV along c, 3.13 along a and 2.70 along b, with a root mean square of 3.00. On their own k-mesh, these sums have 0.67 states per eV and atom at the Fermi level.", "The resistivity times λ is 12.4 × 10⁻¹⁶ Ω m² along c, 15.1 along a and 19.8 along b, with a harmonic mean of 15.2.", "The remaining notes are on the crystal's structure and ground state.", "The crystal lies 44 meV per atom above another structure of this formula, one from OQMD in space group F-43m."]}, "run_times": {"this_property": ["r²SCAN single point with band energies, 8 runs (12 atoms, 320 k-points): from 10 s (bands at 252 k-points) to 19 s (bands at 320 k-points) on 16 vCPUs, summing to 2.1 min.", "BoltzTraP2, band interpolation and Boltzmann transport, 4 runs (12 atoms, 6 bands): from 3 s (99 irreducible k-points) to 14 s (1,610 irreducible k-points) on 4 vCPUs, summing to 26 s.", "Together these used 35 vCPU-minutes."]}}